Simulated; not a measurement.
{"formula": "Ba4Mg3Ga2", "space_group": "C2/m", "property": "magnetic moments under pressure", "method": {"name": "r²SCAN, from cells of slightly less and more volume with the shape and atoms relaxed, at 0 K", "program": "dft", "known_error": "In our tests of r²SCAN on three strongly magnetic metals, the net moment's fall with pressure was within 12% of the measured one in two of them, but three times too small in YFe₂, and in 29 crystals whose d ln m/d ln V was 1 or more, another meta-GGA found no magnetic order in half, and typically differed by a factor of two in the rest."}, "caution": "Some of these results are doubtful; see the notes after them.", "values": {"log_moment_slope_with_log_volume": 2.11, "hydrostatic_bulk_modulus_GPa": 16.0}, "structure": {"cell": {"a": 17.965, "b": 4.764, "c": 8.009, "beta": 107.06}, "sites": [["Ba", "4i", 0.2304, 0, 0.1881], ["Ba", "4i", 0.4191, 0, 0.633], ["Mg", "2a", 0, 0, 0], ["Mg", "4i", 0.0861, 0, 0.7282], ["Ga", "4i", 0.4026, 0, 0.0544]], "relaxed_in": "r²SCAN", "starting_structure": "a calculated one from the Alexandria database"}, "ground_state": {"method": "r²SCAN", "program": "dft", "energy_above_hull_meV_per_atom": 69, "magnetic_order": "ferromagnetic", "kind_of_order_is_decided_in_this_method": false}, "notes_on_the_results": {"notes": ["With 2% less and more volume (steps of 0.02 in ln V), and the shape and atoms relaxed, in the same magnetic order, the pressure changes by +0.33 and −0.31 GPa, which is a bulk modulus of 16.0 GPa. Each 1% of volume changes a by 0.63%, b by 0.05% and c by 0.40%, and the angles too.", "The integral of the spin density's size, which is 0.18 μB per atom, changes by −4.93% when squeezed and by +3.50% when stretched, so d ln m/d ln V is 2.11. The net moment changes by −0.061 and +0.055 μB per formula unit.", "Its elastic constants didn't settle whether the structure is mechanically stable, and these results are for it with its symmetry kept.", "The remaining notes are on the crystal's structure and ground state.", "The magnetic order is undecided, since no order with opposed spins was tried. DFT often gives a metal weak moments that the real one lacks, so this one's may not be real."]}, "run_times": {"this_property": ["r²SCAN relaxation in a fixed cell, 9 runs (9 atoms, 288 k-points, spin-polarised): from 46 s (1 step) to 3.2 min (3 steps) on 16 vCPUs, summing to 22 min."]}}